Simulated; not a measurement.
{"formula": "Al2TiO5", "space_group": "Cmcm", "property": "band gap", "method": {"name": "HSE06, without phonons or spin–orbit coupling, but for the values that name the coupling", "program": "dft", "known_error": "In our tests on 35 oxides of early transition metals to which it gave over 4 eV, HSE06's gap was always wider than the measured one, mostly an edge of absorption, by 1.0 eV on average."}, "notes": ["Coordinates of k are in the reciprocal axes of the conventional cell."], "values": {"band_gap_eV": 4.75, "gap_type": "indirect", "valence_top_at": "Γ", "conduction_bottom_at": "zone-boundary point k = (0, 1, 0)", "least_direct_gap_eV": 5.01, "least_direct_gap_at": "Γ", "band_gap_with_spin_orbit_eV": 4.75}, "structure": {"cell": {"a": 3.592, "b": 9.346, "c": 9.67}, "sites": [["Al", "8f", 0, 0.1405, 0.0557], ["Ti", "4c", 0, 0.8159, 0.25], ["O", "4c", 0, 0.2359, 0.25], ["O", "8f", 0, 0.0445, 0.617], ["O", "8f", 0, 0.3125, 0.5665]], "relaxed_in": "r²SCAN", "starting_structure": "a calculated one from the Materials Project"}, "ground_state": {"method": "r²SCAN", "program": "dft", "energy_above_hull_meV_per_atom": 22, "band_gap_eV": 3.47, "magnetic_order": "none"}, "notes_on_the_results": {"notes": ["Spin–orbit coupling doesn't change the gap in r²SCAN on this structure, and so is taken not to change HSE06's."]}, "run_times": {"this_property": ["HSE06 single point with band energies (16 atoms, 48 k-points, bands at 3 k-points): 51 s on 16 vCPUs (AMD EPYC).", "r²SCAN+SOC single point with band energies (16 atoms, 80 k-points, with a search for the band edges): 1.8 min on 16 vCPUs (AMD EPYC).", "Together these used 42 vCPU-minutes.", "Of these, the runs added for a study of the band edges with spin–orbit coupling used 29 vCPU-minutes."]}}